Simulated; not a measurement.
{"series": "Zr(cyclo[CCHCHCHCH])Cl3*, on the clean faces of conductors", "what_changes": "the face", "about": "These values are gathered from the members' own records, and the series may have further members that aren't given here. A pair of members is compared in the methods that have both. The methods disagree on it if two put it in opposite orders, each by more than any stated margin, and it's otherwise too close to tell if one is within that margin. Signs are counted likewise. A percentage is null where the mean size is within the margin. Agreement between methods doesn't show that they're right.", "quantities": [{"quantity": "the energy of Zr(solid) + 5 CH4(g) + 3 HCl(g) → Zr(cyclo[CCHCHCHCH])Cl3* + 9.5 H2(g), in eV", "methods_and_checks": ["Plane-wave PAW DFT. rev-vdW-DF2 made the structures and vibrations, from starts that learned potentials proposed, and r²SCAN+rVV10, optB88-vdW and RPBE are single points on those structures. optB88-vdW is close kin to rev-vdW-DF2, so their agreement shows little, and RPBE has no dispersion, so it binds large fragments too weakly. A star marks what is adsorbed. Each fragment is alone in its cell on a clean face, where a film that grows is crowded and rough. Energies are electronic, with no zero-point energy unless they say so. Against 9 binding energies of H, O and small molecules on Ru, Rh and Ir, derived from measurements, the mean absolute error was 0.33 eV (29% of the mean size) in rev-vdW-DF2, 0.49 (43%) in r²SCAN+rVV10, 0.33 (29%) in optB88-vdW and 0.29 (25%) in RPBE. In rev-vdW-DF2, all of them were too strong. RPBE's error is mostly that of NH₃ and two alkanes, which it binds too weakly or not at all. In rev-vdW-DF2, 7 differences between them of over 0.2 eV (0.61 on average) were 25% off, and 100% had the right sign. So rev-vdW-DF2 missed our pass mark (0.2 eV and 25%, with differences under 50% off and 85% right in sign). Trends between faces are barely tested. No measured case had a halogen, a precursor or a large ligand, or was on Mo or a compound. In all 26 whole reactions that were checked against tabulated enthalpies (of metal halides, carbonyls and RuO₄), all four methods put the way from the gaseous precursor to the film too far uphill, by a mean 1.6 to 1.9 eV a molecule (47% to 57% of the mean size). Their spread doesn't show this error, and how it's shared among the steps is unknown."], "members": [{"member": "D0₂₃-ZrAl₃(110)", "rev-vdW-DF2": -1.23, "r²SCAN+rVV10": -0.94, "optB88-vdW": -1.48, "RPBE": 1.2}, {"member": "ZrSi₂(021)", "rev-vdW-DF2": -0.79, "r²SCAN+rVV10": -0.52, "optB88-vdW": -1.15, "RPBE": 1.58}], "agreement": {"margin": 0.05, "all methods but RPBE": {"on_each_member's_sign": {"agree": 2, "disagree": 0}, "on_each_pair's_order": {"agree": 1, "disagree": 0}}, "all methods": {"on_each_member's_sign": {"agree": 0, "disagree": 2}, "on_each_pair's_order": {"agree": 1, "disagree": 0}}, "r²SCAN+rVV10 against rev-vdW-DF2": {"on_each_member's_sign": {"agree": 2, "disagree": 0}, "on_each_pair's_order": {"agree": 1, "disagree": 0}, "mean_difference": 0.28, "mean_absolute_difference_as_percent_of_the_mean_size": 27.7, "mean_absolute_difference_in_changes_between_members_as_percent_of_their_mean_size": 4.5}, "optB88-vdW against rev-vdW-DF2": {"on_each_member's_sign": {"agree": 2, "disagree": 0}, "on_each_pair's_order": {"agree": 1, "disagree": 0}, "mean_difference": -0.305, "mean_absolute_difference_as_percent_of_the_mean_size": 30.2, "mean_absolute_difference_in_changes_between_members_as_percent_of_their_mean_size": 25.0}, "RPBE against rev-vdW-DF2": {"on_each_member's_sign": {"agree": 0, "disagree": 2}, "on_each_pair's_order": {"agree": 1, "disagree": 0}, "mean_difference": 2.4, "mean_absolute_difference_as_percent_of_the_mean_size": 237.6, "mean_absolute_difference_in_changes_between_members_as_percent_of_their_mean_size": 13.6}}}]}